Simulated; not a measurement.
{"step": "AlH(CH3)2* → Al(CH3)2* + H*", "covered_by": "CH3*, 5 in the cell, or 5.3 a nm²", "face": "NiAl(110)", "about": "Part of a network of reactions for the thermal atomic layer deposition of NiAl on itself. The slab was cut from the crystal at rev-vdW-DF2's lattice (a = 2.881 Å), and is 6.2 Å thick, with its lowest 50% of atoms held and Al and Ni outermost. In rev-vdW-DF2 it had the lowest surface energy of 8 endings of 5 low-index faces that aren't polar, each in its smallest cell, at chemical potentials midway between those of the film's equilibria with its two neighbouring solids. In rev-vdW-DF2's tests of this slab with Cl, CO and an adatom, a finer k-mesh than the energies' moved an energy of adsorption by up to 0.02 eV (1.2%), a wider cell (where the site was the same) by 0.01 eV (1.1%), and more held layers by 0.04 eV (2.9%), where the percentages are of those energies' mean size.", "method": "Plane-wave PAW DFT in our DFT code. rev-vdW-DF2 made the structures and vibrations, from starts that learned potentials proposed, and r²SCAN+rVV10, optB88-vdW and RPBE are single points on those structures. optB88-vdW is close kin to rev-vdW-DF2, so their agreement shows little. RPBE has no dispersion, so it binds large fragments too weakly, to the slab and to each other. A star marks what is adsorbed. Energies are electronic, with no zero-point energy unless they say so. PET-MAD ran with D3 dispersion. The slab is Al32Ni32, with its lowest 32 atoms held, in a cell of 0.94 nm² by 22.5 Å, with a dipole correction. Its k-mesh is 2×2 shifted for structures and 3×3 for energies, which are extrapolated from a Gaussian smearing of 0.2 eV. Each energy had a search for lower electronic states. rev-vdW-DF2's also tested for a magnet, and the other methods have spin only where it found one. In a bond or a structure the slab's atoms are marked (s) and the layer's (l), and z is from the slab's highest atom under the layer alone. Atoms count as bonded within 1.22 times the sum of their covalent radii plus 0.1 Å, and hollows of different stacking aren't told apart. Wavenumbers are with the slab held still, so by the reduced mass the stretch of a bond to one of its atoms is too low, by up to about half where that atom is much the lighter. The layer is held still too, so the stretch of a heavy atom's bond to one of its light atoms can be several times too low. The layer's copies are spectators, and whatever the equation names is added to them. Every structure has that same count, which stay whole on the slab but are arranged anew, and its energy is taken against the layer alone, as its own search arranged it, which needn't be the lowest way. What is added can squeeze the spectators into the rest of a small cell, which can cost more than on a wide face at this coverage. Only a metal atom that is added, bare or in a complex, may bond to spectators, and not if one of its ligands is their like. Any other bond to one counts as another species, and so as another step. Whether such a layer would form, or last at a process's temperature, isn't tested here. Each reactant and product is at its lowest found, in a cell of its own with the whole layer. But AlH(CH3)2* was sought by landing the free molecule, so a lower form may lie behind a barrier. A path may pass through such a form, and the values still count from the given one.", "the_layer_alone_in_rev-vdW-DF2": {"copies_by_their_bonds": {"C to 1 Al and 2 Ni": 2, "C to 1 Al": 2, "C to 1 Al and 1 Ni": 1}}, "search": "The learned potential PET-MAD began 18 scans and 40 guesses with the bonds half made, tried tops in 64 further arrangements of the spectators, and refined the lowest. DFT tried 3 of its lowest paths, and a lower one may exist. Moves between sites, of the spectators too, are taken to be faster than the step.", "known_errors": ["Against 15 barriers of small molecules on Ru, Rh, Ir and NiAl, derived from measurements (three are those of functionals that match molecular beams, one of them RPBE), the mean absolute error was 0.41 eV (46% of the mean size) in rev-vdW-DF2, 0.50 (55%) in r²SCAN+rVV10, 0.35 (39%) in optB88-vdW and 0.16 (18%) in RPBE. On average rev-vdW-DF2 put the 7 from the gas 0.56 eV (77%) too low, the 5 splittings on the surface 0.29 eV (31%) too low and the 3 recombinations 0.28 eV (22%) too high. In rev-vdW-DF2, 29 differences between them of over 0.2 eV (0.87 on average) were 58% off, and 86% had the right sign. So rev-vdW-DF2 missed our pass mark (0.2 eV and 25%, with differences under 50% off and 85% right in sign). RPBE met it. Trends between faces are barely tested. No measured case had a halogen, a precursor or a large ligand, or was on Mo or a silicide.", "In all 26 whole reactions that were checked against tabulated enthalpies (of metal halides, carbonyls and RuO₄), all four methods put the way from the gaseous precursor to the film too far uphill, by a mean 1.6 to 1.9 eV a molecule (47% to 57% of the mean size). Their spread doesn't show this error, and how it's shared among the steps is unknown.", "That check is of clean faces. Among spectators only two values were checked, water's binding among O on Ru and CO's barrier to burning among O on Rh (with 0.44 of a layer, against the measured 0.5), and the mean absolute error was 0.18 eV (20% of the mean size) in rev-vdW-DF2, 0.33 (37%) in r²SCAN+rVV10, 0.18 (21%) in optB88-vdW and 0.27 (30%) in RPBE. These are too few for a pass.", "A lower arrangement may exist. A fragment that is no step's reactant has seldom had such a start.", "Of 161 random states and tops on covered faces, a search twice as long from another seed found one lower by over 0.1 eV for 29 (18%), by 1.12 eV at most, and only a higher one for 25. It found one for 1 of the 2 that had none.", "In 14 random cases with no spin in the narrower cells, VASP's r²SCAN+rVV10 gave the saddles' heights over their two ends within 0.008 eV of this program's on average (1.0% of their mean size), and 0.04 eV at worst."], "outcome": "The top is a saddle that was converged on DFT's forces, with a negative curvature along its mode. DFT relaxations from its two sides gave the structures before and after it. Those could stop at 0.05 eV/Å, so either may be a shelf and no true minimum.", "top_above_the_reactants_eV": {"covered": {"rev-vdW-DF2": 0.25, "r²SCAN+rVV10": 0.26, "optB88-vdW": 0.26, "RPBE": 0.25, "range": "0.01 eV, 4% of their mean size (0.01 eV without RPBE)"}, "clean": {"rev-vdW-DF2": 0.06, "r²SCAN+rVV10": 0.05, "optB88-vdW": 0.08, "RPBE": 0.06}}, "top_above_the_free_molecule_eV": {"covered": {"rev-vdW-DF2": -1.7, "r²SCAN+rVV10": -2.01, "optB88-vdW": -1.68, "RPBE": -0.66, "range": "1.35 eV, 89% of their mean size (0.33 eV without RPBE)", "signs": "agree"}, "clean": {"rev-vdW-DF2": -1.72, "r²SCAN+rVV10": -2.04, "optB88-vdW": -1.64, "RPBE": -1.01}}, "top_above_the_products_eV": {"covered": {"rev-vdW-DF2": 0.28, "r²SCAN+rVV10": 0.31, "optB88-vdW": 0.26, "RPBE": 0.33, "range": "0.07 eV, 24% of their mean size (0.05 eV without RPBE)"}, "clean": {"rev-vdW-DF2": 0.17, "r²SCAN+rVV10": 0.19, "optB88-vdW": 0.15, "RPBE": 0.17}}, "reaction_energy_eV": {"covered": {"rev-vdW-DF2": -0.03, "r²SCAN+rVV10": -0.05, "optB88-vdW": 0.0, "RPBE": -0.08, "range": "0.08 eV, of values near zero (0.05 eV without RPBE)", "signs": "too near zero to tell"}, "clean": {"rev-vdW-DF2": -0.1, "r²SCAN+rVV10": -0.14, "optB88-vdW": -0.07, "RPBE": -0.11}}, "rise_of_the_top_from_the_clean_face_eV": {"rev-vdW-DF2": 0.02, "r²SCAN+rVV10": 0.03, "optB88-vdW": -0.04, "RPBE": 0.35, "range": "0.39 eV, 355% of their mean size (0.07 eV without RPBE)", "signs": "differ, but only by RPBE's"}, "entrance": "PET-MAD pressed the molecule through the layer onto the slab and lifted it off in several ways, and DFT relaxed only the highest point of the lowest one or two, with the height of its centre held and springs that keep its bonds from stretching far, which can raise it. A point whose layer then moved by over 0.8 Å is passed over, so the easiest way in may be lower. It lay 4.4 Å from the slab, and at -0.45 eV against the free molecule in rev-vdW-DF2. So no clear barrier over the gas was seen, but the potential may hide one further in.", "rates": {"about": "By transition-state theory, at kT/h over the highest in free energy of the top and the two sides, with no tunnelling, diffusion or count of equivalent paths. Where two fragments meet, a constant is per site, and is to be multiplied by both coverages. The adsorbate's atoms vibrate harmonically on a rigid slab, with imaginary modes and those under 50 cm⁻¹ raised to that, which understates the entropy of what is loosely bound. They leave out the layer's own vibrations and the entropy of its arrangements.", "°C": [200, 300, 400], "forward": {"rev-vdW-DF2_zero_point_change_to_the_top_eV": -0.04, "rev-vdW-DF2_prefactor_over_the_top_at_300_°C_per_s": "1.3e+13", "log10_rate_constant_per_s": {"rev-vdW-DF2": [10.8, 11.2, 11.5], "r²SCAN+rVV10": [10.7, 11.2, 11.5], "optB88-vdW": [10.7, 11.1, 11.5], "RPBE": [10.8, 11.3, 11.6], "range": [0.1, 0.2, 0.1], "range_without_RPBE": [0.1, 0.1, 0.0]}}, "backward": {"rev-vdW-DF2_zero_point_change_to_the_top_eV": -0.01, "rev-vdW-DF2_prefactor_over_the_top_at_300_°C_per_s": "4.5e+12", "log10_rate_constant_per_s": {"rev-vdW-DF2": [9.7, 10.3, 10.6], "r²SCAN+rVV10": [9.4, 10.0, 10.4], "optB88-vdW": [9.9, 10.4, 10.8], "RPBE": [9.2, 9.8, 10.3], "range": [0.7, 0.6, 0.5], "range_without_RPBE": [0.5, 0.4, 0.4]}}, "from_the_gas": {"about": "Of an ideal gas that is trapped at every collision, and then either leaves or takes this step, on 15 sites a nm². It assumes a free way to where the path begins, which may be a ready hole in the layer, so the real chance may be orders of magnitude lower.", "collisions_per_site_and_s_at_10_Pa": [11000.0, 9600.0, 8900.0], "log10_chance_per_collision_if_the_way_in_is_free": {"rev-vdW-DF2": [0.0, 0.0, 0.0], "r²SCAN+rVV10": [0.0, 0.0, 0.0], "optB88-vdW": [0.0, 0.0, 0.0], "RPBE": [0.0, -0.1, -0.4], "range": [0.0, 0.1, 0.4], "range_without_RPBE": [0.0, 0.0, 0.0]}}}, "in_rev-vdW-DF2": {"apart": {"AlH(CH3)2*": "Al to 2 Al and 2 Ni; H to 1 Ni", "Al(CH3)2*": "Al to 2 Al and 2 Ni", "H*": "H to 1 Al and 2 Ni"}, "along_the_path": {"before": {"eV_against_the_top_on_the_structures_mesh": -0.24, "parting_Al1–H10_Å": 1.89, "bonded": "Al to 2 Al and 2 Ni; H to 1 Ni"}, "top": {"eV_against_the_top_on_the_structures_mesh": 0.0, "parting_Al1–H10_Å": 3.03, "bonded": "Al to 2 Al and 2 Ni; H to 1 Al and 1 Ni"}, "after": {"eV_against_the_top_on_the_structures_mesh": -0.03, "parting_Al1–H10_Å": 3.34, "bonded": "Al to 2 Al and 2 Ni; H to 1 Al and 2 Ni"}}, "at_the_top": {"bonds_to_the_slab_Å": {"Al1–Ni(s)": [2.46, 2.59], "Al1–Al(s)": [2.94, 2.95], "H10–Ni(s)": [1.58], "H10–Al(s)": [1.87]}, "own_bonds_Å": {"Al1–C2": 2.0, "Al1–C6": 2.0}, "bader_charge_e": 0.0, "bader_charges_e": {"Al1": 1.96, "C2": -0.69, "C6": -0.69}, "work_function_eV": {"the_layer_alone": 4.12, "with_it": 4.22}, "wavenumbers_cm-1": "290i 81 86 101 129 143 153 175 188 230 543 554 567 610 620 701 905 1154 1162 1384 1388 1392 1401 1474 2900 2908 2968 2970 2986 3006", "to_the_nearest_spectators_Å": ["H3–H(l) 2.32", "H7–H(l) 2.35", "H3–H(l) 2.46"], "structure_Å": "Al1 0.00 0.00 1.74; C2 1.41 -0.79 2.92; H3 2.23 -1.34 2.45; H4 0.92 -1.47 3.65; H5 1.85 0.04 3.50; C6 -1.45 0.69 2.93; H7 -2.14 1.44 2.51; H8 -2.07 -0.17 3.24; H9 -1.00 1.11 3.85; H10 1.90 2.06 0.59; Al(s) -1.59 1.42 -0.28; Al(s) 1.79 -1.03 -0.37; Ni(s) 0.91 1.24 -0.34; Ni(s) -0.69 -0.90 -0.44; Al(s) 3.45 1.34 -0.17; H(l) 4.37 -1.23 1.56; H(l) -4.34 1.23 1.71; H(l) 2.09 -3.68 1.71"}}, "run_times": ["a search for a fragment's layers with the learned potential PET-MAD (128 atoms): 3,520 s on 16 vCPUs (AMD EPYC).", "anneals by molecular dynamics, and relaxations with a learned potential, and not DFT (84 atoms): 90 s on one shared H100.", "relaxations with a learned potential, and not DFT (84 atoms): 2 s on one shared H100.", "rev-vdW-DF2 relaxation of a slab in our DFT code, 5 runs (84 atoms): 40 to 129 s each on 16 vCPUs (AMD EPYC).", "rev-vdW-DF2 single point on a slab in our DFT code, with a search for lower electronic states, 3 runs (84 to 94 atoms): 45 to 160 s each on 16 vCPUs (AMD EPYC, Intel Xeon).", "a search for a fragment's poses with the learned potential PET-MAD (74 atoms): 594 s on 16 vCPUs (AMD EPYC).", "a search for a step's saddles with the learned potential PET-MAD, 2 runs (74 to 94 atoms): 995 to 1,186 s each on 16 vCPUs (AMD EPYC, Intel Xeon).", "a search for a fragment's poses among spectators with the learned potential PET-MAD (94 atoms): 973 s on 16 vCPUs (Intel Xeon).", "rev-vdW-DF2 search for a saddle and its ends in our DFT code, with the learned potential PET-MAD choosing the steps (94 atoms): 538 s on 16 vCPUs (Intel Xeon).", "r²SCAN+rVV10 single point on a slab in our DFT code, with a search for lower electronic states, 2 runs (84 to 94 atoms): 67 to 130 s each on 16 vCPUs (AMD EPYC).", "optB88-vdW single point on a slab in our DFT code, with a search for lower electronic states, 2 runs (84 to 94 atoms): 28 to 35 s each on 16 vCPUs (AMD EPYC).", "RPBE single point on a slab in our DFT code, with a search for lower electronic states, 2 runs (84 to 94 atoms): 24 to 48 s each on 16 vCPUs (AMD EPYC, Intel Xeon).", "rev-vdW-DF2 force constants of an adsorbate by finite differences in our DFT code, 2 runs (94 atoms): 582 to 596 s each on 16 vCPUs (Intel Xeon)."]}